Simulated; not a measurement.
{"material": "amorphous La₂Si₂O₇", "defect": "interstitial C", "method": "These results are calculated by density functional theory, in the hybrid HSE06 unless a key names another functional. The film is modelled by 6 periodic cells, with no surface, which were chosen from 8 for a low energy, a wide gap and few dangling bonds. First the learned potential PET-MAD-S 1.6 quenched them from the melt at about 70 K/ps, with springs to keep hot anions from pairing. r²SCAN then aged each by keeping whichever of over 100 local disturbances lowered it, and r²SCAN+rVV10 relaxed it to zero stress. Plain r²SCAN then relaxed its atoms once more. Each site is a random hollow of a cell. The film only relaxes about the defect, and isn't melted or annealed with it, so an impurity that was there during growth may be bonded otherwise. The search can move the defect by a bond or more, and to another place at each charge. Our plane-wave PAW DFT code relaxed each charge at fixed volume and spin, first in r²SCAN (500 eV) from distorted starts and from the neighbouring charges' structures, and then in HSE06 (450 eV) from the best of those, and at some sites also from the bond that two holes make in the cell with nothing added, at Γ. Spin–orbit coupling and zero-point motion are left out. Charged cells have Kumagai and Oba's correction, and vertical levels that of Gake et al., both in our own code, with the film's dielectric constants from perturbation theory in r²SCAN, at Γ in one to three of its cells. A carrier that is trapped away from the defect gets a point charge of its own, even in a neutral cell. Where such a neutral has one pair and no spin, the defect's point charge is shifted by the dipole of the ions' moves. With a distant carrier the correction is rough, and can be off by more than the error stated below.", "known_error": "In our tests, mostly on vacancies, H and main-group guests in oxides and nitrides, a site's thermodynamic level in HSE06 moved by 0.05 eV in VASP at the same structures (root mean square), by 0.2 in a cell four times as large, and by 0.2 with 60% more starts, which moved a mean of six sites by 0.1. Most hardly moved, and a few by 1 eV or more. Those starts moved HSE06's vertical levels by 0.4 eV, and formation energies in both HSE06 and r²SCAN by 0.2, apart from two sites in Si₃N₄. Where we compared them, HSE06's gaps of such cells lay from about 1.5 eV under measured ones (SiO₂ and AlN) to about 1 over (Nb₂O₅), so whether a level near an edge is in a real film's gap isn't settled.", "check_against_measurements": "In HSE06, eleven vertical levels in amorphous oxides were 0.9 eV from measured absorption, photoemission and detrapping energies (root mean square), which misses our bar of 0.6, though an absorption also has the attraction that these leave out. The error in a change was 1.2 eV, against 2.1 for predicting none. HSE06's thermodynamic levels in two silicate glasses failed against redox potentials in melts: under 80% of pairs were in order, and changes were worse than predicting none. A melt compensates each charge and these cells don't, and the errors follow the defect's charge, by about 1 eV for each unit.", "definitions": "A level is the Fermi level at which two relaxed charges are equal in energy, whatever barrier lies between them. A vertical level keeps the atoms of its first charge, and has no attraction between electron and hole. Each method's edges are its own highest filled and lowest empty levels of the same cell with nothing added. They can be tail states, and they and the film's own traps can lie on the miscoordinated atoms that a fast quench leaves. U is the level at which a charge gains an electron less that at which it loses one. It is given only at sites where every carrier is on or beside the defect, and the spin on the C changes in both steps with no bond between anions made or broken, so its mean needn't be the difference of the mean levels. A carrier counts as spread if under about half of it lies in a sphere of 15 atoms' volume. So small a cell can't hold a shallow, hydrogen-like state. A state with no unpaired electron is spin-restricted. Each method has its own state of each charge, which is the lowest that it found before any correction, except that one with a spread carrier has to be 0.7 eV lower to count, and one with a carrier trapped elsewhere 0.5 eV. Charges that weren't tried can be lower, as the film itself can trap further carriers. A bond is any contact within 0.45 Å of the covalent radii's sum that no third atom bridges at over 80°. But two cations, or two anions, that have two N or O neighbours in common count as bonded only if they share a filled orbital near the gap. Formation energies have the Fermi level at the method's own valence edge, and exchange atoms with graphite. They leave out what the glass itself gained, where undoing the defect shows a gain. If the C held all the change, its formal valence would be the charge. An atom's spin or share is that in its Voronoi cell. Where a state lists contacts between the film's cations, two that have an N or O neighbour in common appear only if they share a filled orbital near the gap. A real bond can be missing from that list.", "charges_tried": ["+4", "+3", "+2", "+1", "0", "−1", "−2", "−3", "−4"], "site": "4 of 6", "place_angstrom": [9.45, 2.93, 0.79], "the_host_cells_atoms_by_number_of_bonds_in_r2scan": {"La": {"7": 9, "8": 11}, "O": {"2": 6, "3": 37, "4": 27}, "Si": {"4": 20}}, "structure_before_relaxing_made_from_the_r2scan_host": {"lattice_angstrom": [[11.594, 0.433, 0.045], [0.423, 11.785, 0.27], [0.039, 0.266, 11.547]], "positions_angstrom": {"La1": [11.69, 1.93, 10.13], "La2": [5.4, 6.69, 3.81], "La3": [5.54, 3.78, 9.03], "La4": [1.68, 7.11, 2.46], "La5": [2.42, 5.55, 10.55], "La6": [10.77, 10.12, 4.49], "La7": [8.14, 5.8, 6.64], "La8": [7.86, 1.91, 0.59], "La9": [6.94, 9.87, 1.71], "La10": [2.31, 8.51, 5.87], "La11": [8.22, 9.17, 9.61], "La12": [11.23, 7.42, 8.13], "La13": [4.3, 11.31, -0.35], "La14": [8.88, 5.69, 10.52], "La15": [5.72, 9.76, 6.34], "La16": [11.24, 1.86, 6.17], "La17": [9.52, 6.13, 2.95], "La18": [7.69, 0.69, 6.08], "La19": [2.5, 3.75, 3.77], "La20": [3.79, 1.37, 6.9], "O21": [11.83, 5.57, 4.06], "O22": [1.17, 5.06, 8.59], "O23": [5.04, 6.18, 0.65], "O24": [7.42, 1.89, 9.53], "O25": [5.51, 12.78, 9.32], "O26": [6.96, 2.61, 4.5], "O27": [6.04, 2.8, 6.89], "O28": [5.96, 5.86, 8.06], "O29": [0.39, 9.15, 11.38], "O30": [3.55, 8.46, 3.29], "O31": [6.94, 7.68, 5.48], "O32": [5.33, 1.5, 0.43], "O33": [8.02, 8.3, 3.1], "O34": [1.81, 0.94, 11.66], "O35": [9.4, 1.95, 4.73], "O36": [0.67, 3.67, 10.91], "O37": [2.05, 1.39, 5.09], "O38": [5.17, 3.83, 1.8], "O39": [0.91, 8.43, 4.11], "O40": [6.08, 4.99, 5.26], "O41": [8.93, 7.01, 8.53], "O42": [1.37, 4.0, 6.07], "O43": [10.89, 7.77, 1.8], "O44": [10.59, 5.49, 6.58], "O45": [0.71, 11.15, 8.43], "O46": [10.34, 11.55, 6.72], "O47": [8.82, 4.54, 4.57], "O48": [3.11, 2.29, 1.72], "O49": [8.54, 3.02, 2.39], "O50": [0.53, 2.5, 1.81], "O51": [6.31, 8.57, 8.31], "O52": [4.29, 7.69, 7.0], "O53": [1.46, 4.9, 1.29], "O54": [5.73, 9.53, 3.85], "O55": [9.49, 2.04, 7.83], "O56": [4.49, 10.74, 1.95], "O57": [4.0, 3.8, 10.99], "O58": [3.32, 5.77, 3.69], "O59": [3.26, 3.56, 8.01], "O60": [9.45, 9.68, 0.51], "O61": [6.91, 4.52, 11.41], "O62": [11.02, 10.83, 2.35], "O63": [8.01, 4.22, 8.55], "O64": [0.96, 11.17, 5.2], "O65": [8.16, 10.04, 5.28], "O66": [7.0, 11.34, 10.95], "O67": [2.44, 0.51, 9.03], "O68": [9.53, 3.19, 10.31], "O69": [7.12, 7.39, 10.9], "O70": [3.52, 10.73, 4.56], "O71": [10.12, 7.74, 10.82], "O72": [5.87, 11.94, 6.24], "O73": [5.31, 8.88, 0.04], "O74": [7.66, 11.35, 8.43], "O75": [1.63, 0.33, 2.7], "O76": [1.45, 7.59, 9.46], "O77": [4.32, 2.97, 4.97], "O78": [2.56, 7.76, 11.76], "O79": [3.18, 10.48, 7.41], "O80": [0.26, 9.03, 6.87], "O81": [9.88, 0.77, 11.46], "O82": [1.09, 6.57, 6.18], "O83": [2.54, 9.91, 10.04], "O84": [10.27, 9.83, 8.85], "O85": [8.49, 11.58, 1.96], "O86": [7.05, 5.7, 2.22], "O87": [4.61, 7.21, 9.77], "O88": [10.37, 4.9, 1.03], "O89": [0.79, 2.45, 7.99], "O90": [9.53, 7.72, 5.08], "Si91": [0.27, 3.86, 0.87], "Si92": [10.62, 8.49, 0.39], "Si93": [7.01, 12.23, 9.6], "Si94": [9.93, 11.14, 1.26], "Si95": [1.67, 3.8, 7.73], "Si96": [8.14, 8.49, 4.73], "Si97": [11.13, 10.62, 7.77], "Si98": [1.75, 8.6, 10.66], "Si99": [2.35, 10.9, 8.71], "Si100": [4.25, 9.9, 3.3], "Si101": [8.48, 3.08, 3.99], "Si102": [5.8, 3.42, 5.39], "Si103": [5.27, 7.3, 8.23], "Si104": [6.13, 5.0, 1.11], "Si105": [5.52, 7.63, 11.11], "Si106": [1.83, 0.02, 4.26], "Si107": [8.7, 2.83, 8.96], "Si108": [11.91, 5.7, 5.68], "Si109": [1.73, 1.4, 1.53], "Si110": [4.41, 2.76, 0.8], "C111": [9.45, 2.93, 0.79]}}, "gap_in_hse06_ev": 5.71, "gap_in_r2scan_ev": 4.49, "levels": [{"charges": "+4/+3", "above_valence_edge_in_hse06_ev": 2.04, "below_conduction_edge_in_hse06_ev": 3.67, "above_valence_edge_in_r2scan_ev": 0.87, "notes_on_hse06": ["Here a carrier lies mainly on the film's atoms beyond the defect's first neighbours at charge +4, in a trap that the film has anyway or that the defect made."]}, {"charges": "+3/+2", "above_valence_edge_in_hse06_ev": -0.12, "below_conduction_edge_in_hse06_ev": 5.83, "above_valence_edge_in_r2scan_ev": -0.78, "notes_on_hse06": ["Here it lies below the valence edge, so charge +3 is at best metastable."]}, {"charges": "+2/+1", "above_valence_edge_in_hse06_ev": 3.0, "below_conduction_edge_in_hse06_ev": 2.72, "above_valence_edge_in_r2scan_ev": 2.07}, {"charges": "+1/0", "above_valence_edge_in_hse06_ev": 3.42, "below_conduction_edge_in_hse06_ev": 2.29, "above_valence_edge_in_r2scan_ev": 2.55}, {"charges": "0/−1", "above_valence_edge_in_hse06_ev": 3.94, "below_conduction_edge_in_hse06_ev": 1.77, "above_valence_edge_in_r2scan_ev": 2.86}, {"charges": "−1/−2", "above_valence_edge_in_hse06_ev": 4.46, "below_conduction_edge_in_hse06_ev": 1.25, "above_valence_edge_in_r2scan_ev": 3.62}, {"charges": "−2/−3", "above_valence_edge_in_hse06_ev": 4.17, "below_conduction_edge_in_hse06_ev": 1.55, "above_valence_edge_in_r2scan_ev": 3.28, "notes_on_hse06": ["Here neither charge is the lowest anywhere in the gap."]}, {"charges": "−3/−4", "above_valence_edge_in_hse06_ev": 4.23, "below_conduction_edge_in_hse06_ev": 1.49, "above_valence_edge_in_r2scan_ev": 3.49}, {"charges": "+4/+2", "above_valence_edge_in_hse06_ev": 0.96, "below_conduction_edge_in_hse06_ev": 4.75, "above_valence_edge_in_r2scan_ev": 0.04, "notes_on_hse06": ["Here a carrier lies mainly on the film's atoms beyond the defect's first neighbours at charge +4, in a trap that the film has anyway or that the defect made."]}, {"charges": "−1/−3", "above_valence_edge_in_hse06_ev": 4.31, "below_conduction_edge_in_hse06_ev": 1.4, "above_valence_edge_in_r2scan_ev": 3.45}, {"charges": "−1/−4", "above_valence_edge_in_hse06_ev": 4.28, "below_conduction_edge_in_hse06_ev": 1.43, "above_valence_edge_in_r2scan_ev": 3.46}], "vertical_levels": [{"from_charge": "+3", "to_charge": "+2", "above_valence_edge_in_hse06_ev": 2.64, "below_conduction_edge_in_hse06_ev": 3.07}, {"from_charge": "+2", "to_charge": "+1", "above_valence_edge_in_hse06_ev": 5.37, "below_conduction_edge_in_hse06_ev": 0.34}, {"from_charge": "+1", "to_charge": "+2", "above_valence_edge_in_hse06_ev": 1.1, "below_conduction_edge_in_hse06_ev": 4.61}, {"from_charge": "+1", "to_charge": "0", "above_valence_edge_in_hse06_ev": 5.07, "below_conduction_edge_in_hse06_ev": 0.64}, {"from_charge": "0", "to_charge": "+1", "above_valence_edge_in_hse06_ev": 1.37, "below_conduction_edge_in_hse06_ev": 4.34}, {"from_charge": "0", "to_charge": "−1", "above_valence_edge_in_hse06_ev": 5.49, "below_conduction_edge_in_hse06_ev": 0.22}, {"from_charge": "−1", "to_charge": "0", "above_valence_edge_in_hse06_ev": 1.95, "below_conduction_edge_in_hse06_ev": 3.77}, {"from_charge": "−1", "to_charge": "−2", "above_valence_edge_in_hse06_ev": 5.63, "below_conduction_edge_in_hse06_ev": 0.09}, {"from_charge": "−2", "to_charge": "−1", "above_valence_edge_in_hse06_ev": 3.22, "below_conduction_edge_in_hse06_ev": 2.49}, {"from_charge": "−3", "to_charge": "−2", "above_valence_edge_in_hse06_ev": 2.81, "below_conduction_edge_in_hse06_ev": 2.9}, {"from_charge": "−3", "to_charge": "−4", "above_valence_edge_in_hse06_ev": 5.89, "below_conduction_edge_in_hse06_ev": -0.18, "notes_on_hse06": ["Here it lies within the conduction band."]}, {"from_charge": "−4", "to_charge": "−3", "above_valence_edge_in_hse06_ev": 3.08, "below_conduction_edge_in_hse06_ev": 2.63}], "u_by_charge_in_hse06_ev": {"+2": 3.11, "+1": 0.43, "0": 0.52, "−1": 0.52, "−2": -0.29, "−3": 0.06}, "states_in_hse06": [{"charge": "+4", "unpaired_electrons": 0, "carriers": "some trapped elsewhere in the film", "lowest_of_the_charges_tried_at_fermi_levels": "below 0.96 eV", "formation_energy_in_r2scan_ev": -0.01, "correction_included_in_hse06_ev": 1.9, "bonds_of_the_added_C": "O at 1.21, O at 1.37, Si at 1.96 Å", "new_bonds_between_anions": ["O30–O39 at 1.45 Å"], "trapped_pairs": [{"what": "two holes, in a new bond", "mainly_on": [{"atom": "O30", "from_the_added_atom_angstrom": 6.8, "bonds": "O at 1.45, Si at 1.70, La at 2.47 Å"}, {"atom": "O39", "from_the_added_atom_angstrom": 6.9, "bonds": "O at 1.45, La at 2.41, La at 2.46, La at 2.62 Å"}]}], "other_minima": [{"uncorrected_energy_over_this_in_hse06_ev": 0.18, "unpaired_electrons": 0}], "unpaired_electrons_tried_in_either_method": [0], "starts": {"HSE06": 3, "r²SCAN": 15}, "largest_force_ev_per_angstrom": 0.033, "relaxed_positions_of_atoms_that_moved_over_0.15_angstrom": {"La2": [5.54, 6.61, 3.73], "La3": [5.39, 3.78, 8.9], "La6": [10.84, 10.38, 4.49], "La8": [7.69, 1.52, 0.09], "La10": [2.48, 8.56, 6.2], "La13": [4.21, 11.43, -0.4], "La14": [8.98, 5.5, 10.41], "La15": [5.79, 9.72, 6.58], "La17": [9.51, 6.43, 3.25], "La18": [7.61, 0.73, 5.92], "La20": [3.77, 1.34, 6.74], "O21": [11.92, 5.83, 4.06], "O23": [5.39, 6.14, 0.94], "O24": [7.24, 1.78, 9.17], "O25": [5.35, 12.51, 9.17], "O26": [7.06, 2.77, 4.3], "O27": [6.04, 2.77, 6.74], "O30": [2.46, 9.35, 2.86], "O31": [7.12, 7.81, 5.62], "O32": [5.18, 1.47, 0.27], "O33": [7.59, 8.26, 3.14], "O34": [1.89, 1.15, 11.66], "O35": [9.45, 1.94, 4.53], "O36": [-0.01, 3.76, 11.1], "O37": [2.0, 1.62, 5.03], "O38": [5.36, 3.72, 1.8], "O39": [1.6, 8.91, 3.93], "O42": [1.21, 4.08, 6.11], "O43": [10.9, 7.6, 1.78], "O44": [10.54, 5.92, 6.45], "O47": [8.96, 4.63, 4.74], "O48": [3.19, 2.43, 1.78], "O49": [9.4, 2.48, 1.47], "O50": [0.66, 2.48, 1.98], "O51": [6.37, 8.45, 8.5], "O52": [4.24, 7.79, 7.36], "O53": [1.27, 4.92, 1.29], "O54": [4.65, 8.8, 4.34], "O55": [9.14, 2.21, 7.35], "O56": [4.7, 10.58, 2.25], "O58": [3.37, 5.94, 3.5], "O60": [9.45, 9.48, 0.49], "O61": [7.13, 4.35, 11.47], "O63": [7.85, 4.23, 8.56], "O64": [0.85, 11.46, 5.14], "O65": [7.92, 10.29, 4.98], "O67": [2.28, 0.58, 9.13], "O68": [9.4, 2.89, 10.01], "O69": [7.32, 7.18, 10.92], "O70": [3.45, 10.94, 4.75], "O71": [10.27, 7.54, 10.78], "O73": [5.56, 8.76, 0.09], "O74": [7.51, 11.11, 8.24], "O75": [1.8, 0.33, 2.67], "O77": [4.38, 3.02, 4.82], "O81": [9.9, 0.51, 11.26], "O82": [1.23, 6.69, 6.18], "O85": [8.51, 11.51, 1.79], "O86": [7.42, 5.37, 2.33], "O87": [4.73, 7.01, 10.01], "O88": [10.25, 4.44, 1.95], "O89": [0.6, 2.5, 8.04], "O90": [9.62, 8.28, 4.74], "Si91": [0.17, 3.77, 1.09], "Si92": [10.66, 8.33, 0.36], "Si93": [6.89, 12.06, 9.37], "Si94": [9.95, 10.98, 1.15], "Si96": [8.06, 8.73, 4.65], "Si100": [3.92, 9.97, 3.49], "Si101": [8.63, 3.24, 4.05], "Si103": [5.28, 7.25, 8.45], "Si104": [6.41, 4.84, 1.2], "Si105": [5.75, 7.47, 11.26], "Si106": [1.79, 0.22, 4.27], "Si107": [8.51, 2.77, 8.68], "Si108": [11.94, 5.89, 5.68], "Si109": [1.87, 1.47, 1.58], "C111": [9.44, 3.39, 2.27]}}, {"charge": "+3", "unpaired_electrons": 1, "carriers": "on or beside the defect", "formation_energy_in_r2scan_ev": 0.86, "correction_included_in_hse06_ev": 1.35, "bonds_of_the_added_C": "O at 1.23, O at 1.25 Å", "atoms_with_most_spin": [{"atom": "C111", "spin": 0.66}, {"atom": "O88", "spin": 0.13, "from_the_added_atom_angstrom": 1.2, "bonds": "C at 1.25, Si at 1.84, La at 2.95 Å"}, {"atom": "O49", "spin": 0.1, "from_the_added_atom_angstrom": 1.2, "bonds": "C at 1.23, Si at 1.83, La at 2.76 Å"}], "other_minima": [{"uncorrected_energy_over_this_in_hse06_ev": -0.47, "unpaired_electrons": 1, "carriers": "some trapped elsewhere in the film"}], "unpaired_electrons_tried_in_either_method": [1], "starts": {"HSE06": 2, "r²SCAN": 26}, "largest_force_ev_per_angstrom": 0.055, "relaxed_positions_of_atoms_that_moved_over_0.15_angstrom": {"La1": [11.55, 1.87, 10.2], "La2": [5.37, 6.69, 4.0], "La8": [7.61, 1.63, 0.44], "La9": [6.96, 9.65, 1.7], "La14": [8.65, 5.76, 10.45], "La16": [11.39, 1.83, 6.36], "La17": [10.14, 6.75, 3.63], "O21": [12.08, 5.43, 4.19], "O23": [4.84, 6.12, 0.37], "O26": [7.06, 2.74, 4.46], "O30": [3.24, 8.69, 3.38], "O33": [8.39, 8.56, 3.35], "O35": [9.54, 2.27, 4.93], "O36": [0.41, 3.68, 11.03], "O38": [4.97, 3.88, 1.77], "O39": [0.4, 7.98, 4.06], "O42": [1.43, 3.85, 6.23], "O43": [10.96, 7.49, 1.59], "O47": [8.8, 4.87, 4.41], "O49": [8.84, 3.04, 2.48], "O50": [0.62, 2.31, 1.89], "O52": [4.3, 7.62, 6.81], "O53": [1.52, 4.81, 1.41], "O54": [5.68, 9.27, 3.75], "O55": [9.75, 2.05, 8.17], "O60": [9.41, 9.55, 0.58], "O64": [1.16, 10.89, 5.17], "O65": [8.03, 10.23, 5.43], "O67": [2.57, 0.39, 8.91], "O68": [9.38, 3.23, 10.54], "O69": [7.0, 7.41, 10.8], "O70": [3.79, 10.87, 4.59], "O75": [1.72, 0.14, 2.71], "O79": [3.14, 10.27, 7.36], "O81": [9.75, 0.67, 11.45], "O82": [1.24, 6.46, 6.32], "O86": [6.67, 5.9, 2.22], "O87": [4.46, 7.32, 9.62], "O88": [10.43, 4.49, 1.76], "O89": [0.89, 2.37, 8.17], "O90": [9.51, 8.01, 5.56], "Si91": [0.5, 3.68, 1.01], "Si95": [1.73, 3.73, 7.89], "Si96": [8.16, 8.69, 4.96], "Si101": [8.57, 3.33, 4.27], "Si104": [5.91, 5.07, 1.09], "Si105": [5.39, 7.65, 10.97], "Si108": [12.09, 5.58, 5.81], "Si109": [1.81, 1.21, 1.54], "C111": [9.73, 3.45, 1.74]}}, {"charge": "+2", "unpaired_electrons": 0, "carriers": "on or beside the defect", "lowest_of_the_charges_tried_at_fermi_levels": "above 0.96 eV and below 3.00 eV", "formation_energy_in_r2scan_ev": 0.08, "correction_included_in_hse06_ev": 0.59, "bonds_of_the_added_C": "O at 1.22, O at 1.35, Si at 1.93 Å", "other_minima": [{"uncorrected_energy_over_this_in_hse06_ev": 0.3, "unpaired_electrons": 0}], "unpaired_electrons_tried_in_either_method": [0, 2], "starts": {"HSE06": 2, "r²SCAN": 33}, "largest_force_ev_per_angstrom": 0.035, "relaxed_positions_of_atoms_that_moved_over_0.15_angstrom": {"La1": [11.58, 1.92, 10.25], "La2": [5.71, 6.65, 3.7], "La4": [1.82, 7.17, 2.5], "La5": [2.36, 5.65, 10.68], "La7": [8.0, 5.99, 6.78], "La8": [7.64, 1.55, 0.13], "La14": [8.93, 5.53, 10.5], "La17": [10.24, 6.7, 3.8], "La19": [2.79, 3.84, 3.67], "O21": [12.43, 5.65, 4.19], "O22": [1.19, 4.96, 8.78], "O24": [7.25, 1.83, 9.2], "O25": [5.41, 12.43, 9.14], "O26": [7.19, 2.85, 4.41], "O28": [5.8, 5.91, 8.0], "O30": [3.07, 8.9, 3.37], "O31": [6.92, 7.84, 5.57], "O32": [5.17, 1.45, 0.17], "O33": [8.16, 8.31, 3.27], "O35": [9.66, 2.27, 4.69], "O36": [-0.13, 3.9, 11.19], "O38": [5.13, 3.7, 1.7], "O39": [0.47, 8.0, 4.21], "O41": [9.05, 6.89, 8.6], "O42": [1.49, 3.93, 6.25], "O43": [11.02, 7.58, 1.74], "O44": [10.86, 5.89, 6.3], "O47": [8.87, 4.93, 4.75], "O49": [9.07, 3.03, 1.4], "O50": [0.57, 2.34, 1.86], "O52": [4.24, 7.94, 7.09], "O53": [1.4, 4.82, 1.4], "O54": [5.59, 9.25, 3.78], "O55": [9.28, 2.15, 7.48], "O57": [3.85, 3.83, 10.96], "O58": [3.6, 5.89, 3.46], "O59": [3.26, 3.4, 8.1], "O60": [9.44, 9.53, 0.6], "O61": [6.86, 4.34, 11.31], "O64": [1.16, 11.04, 5.19], "O65": [8.0, 10.3, 5.14], "O66": [7.14, 11.4, 10.84], "O68": [9.38, 2.95, 10.09], "O69": [7.17, 7.16, 10.77], "O70": [3.8, 10.98, 4.61], "O73": [5.57, 8.77, 0.08], "O74": [7.64, 11.18, 8.24], "O75": [1.72, 0.18, 2.68], "O77": [4.5, 2.97, 4.87], "O81": [9.86, 0.6, 11.36], "O82": [1.61, 6.55, 6.43], "O86": [7.07, 5.46, 2.15], "O88": [10.39, 4.57, 2.21], "O89": [0.66, 2.45, 8.12], "O90": [9.48, 8.17, 5.49], "Si91": [0.19, 3.78, 1.18], "Si93": [6.96, 12.08, 9.37], "Si95": [1.68, 3.71, 7.9], "Si96": [8.1, 8.71, 4.85], "Si101": [8.72, 3.46, 4.17], "Si102": [5.93, 3.49, 5.35], "Si104": [6.13, 4.85, 1.03], "Si107": [8.55, 2.8, 8.72], "Si108": [12.38, 5.78, 5.81], "Si110": [4.33, 2.71, 0.68], "C111": [9.39, 3.68, 2.37]}}, {"charge": "+1", "unpaired_electrons": 1, "carriers": "on or beside the defect", "lowest_of_the_charges_tried_at_fermi_levels": "above 3.00 eV and below 3.42 eV", "formation_energy_in_r2scan_ev": 2.15, "correction_included_in_hse06_ev": 0.2, "bonds_of_the_added_C": "O at 1.30, O at 1.44, Si at 1.88 Å", "atoms_with_most_spin": [{"atom": "C111", "spin": 0.59}, {"atom": "O88", "spin": 0.17, "from_the_added_atom_angstrom": 1.3, "bonds": "C at 1.30, La at 2.47, La at 2.52 Å"}], "other_minima": [{"uncorrected_energy_over_this_in_hse06_ev": 0.36, "unpaired_electrons": 1}], "unpaired_electrons_tried_in_either_method": [1], "starts": {"HSE06": 2, "r²SCAN": 34}, "largest_force_ev_per_angstrom": 0.023, "relaxed_positions_of_atoms_that_moved_over_0.15_angstrom": {"La1": [11.53, 1.93, 10.2], "La2": [5.29, 6.7, 4.05], "La5": [2.21, 5.46, 10.74], "La9": [6.92, 9.69, 1.63], "La11": [8.13, 9.22, 9.47], "La14": [8.58, 5.82, 10.52], "La16": [11.37, 1.81, 6.32], "La17": [9.92, 6.56, 3.3], "O21": [11.94, 5.55, 4.23], "O22": [1.22, 4.88, 8.74], "O23": [4.71, 6.11, 0.26], "O26": [7.13, 2.74, 4.27], "O27": [6.21, 2.72, 6.76], "O29": [0.28, 9.23, 11.22], "O30": [3.38, 8.55, 3.35], "O33": [8.31, 8.52, 3.22], "O34": [1.74, 0.81, 11.63], "O35": [9.54, 2.22, 4.92], "O36": [0.43, 3.56, 11.2], "O38": [4.85, 3.91, 1.73], "O39": [0.66, 8.19, 4.12], "O42": [1.38, 3.88, 6.18], "O43": [11.0, 7.77, 1.62], "O47": [8.84, 4.81, 4.48], "O48": [3.12, 2.1, 1.69], "O49": [9.14, 3.17, 2.42], "O50": [0.63, 2.2, 2.06], "O51": [6.25, 8.62, 8.17], "O52": [4.35, 7.6, 6.73], "O53": [1.21, 4.75, 1.55], "O54": [5.73, 9.33, 3.75], "O55": [9.75, 2.09, 8.18], "O57": [3.82, 3.68, 10.91], "O59": [3.37, 3.49, 7.92], "O61": [6.72, 4.57, 11.49], "O62": [10.85, 10.93, 2.42], "O64": [1.1, 11.01, 5.22], "O65": [8.11, 10.16, 5.38], "O66": [6.88, 11.26, 10.85], "O67": [2.63, 0.33, 8.9], "O68": [9.38, 3.33, 10.52], "O69": [6.9, 7.52, 10.82], "O70": [3.72, 10.76, 4.6], "O71": [9.96, 7.79, 10.76], "O73": [5.06, 8.9, 0.01], "O75": [1.76, 0.02, 2.67], "O76": [1.33, 7.45, 9.53], "O77": [4.45, 2.93, 4.86], "O78": [2.38, 7.74, 11.79], "O79": [3.15, 10.26, 7.34], "O81": [9.75, 0.83, 11.5], "O82": [1.17, 6.48, 6.38], "O85": [8.31, 11.6, 1.88], "O86": [6.46, 5.99, 2.18], "O87": [4.43, 7.42, 9.54], "O88": [9.3, 5.17, 1.29], "O89": [0.96, 2.3, 8.1], "O90": [9.57, 7.89, 5.34], "Si91": [0.16, 3.54, 1.23], "Si94": [9.79, 11.18, 1.28], "Si95": [1.76, 3.69, 7.82], "Si96": [8.19, 8.62, 4.85], "Si101": [8.69, 3.29, 4.06], "Si102": [5.92, 3.39, 5.29], "Si104": [5.77, 5.12, 1.05], "Si105": [5.28, 7.7, 10.94], "Si107": [8.72, 2.88, 9.11], "Si108": [11.99, 5.63, 5.84], "Si109": [1.78, 1.15, 1.55], "C111": [9.97, 4.17, 1.8]}}, {"charge": "0", "unpaired_electrons": 0, "carriers": "on or beside the defect", "lowest_of_the_charges_tried_at_fermi_levels": "above 3.42 eV and below 3.94 eV", "formation_energy_in_r2scan_ev": 4.7, "bonds_of_the_added_C": "O at 1.24, Si at 1.84, La at 2.42 Å", "other_minima": [{"uncorrected_energy_over_this_in_hse06_ev": 0.2, "unpaired_electrons": 0}], "unpaired_electrons_tried_in_either_method": [0, 2], "starts": {"HSE06": 2, "r²SCAN": 37}, "largest_force_ev_per_angstrom": 0.052, "relaxed_positions_of_atoms_that_moved_over_0.15_angstrom": {"La2": [5.3, 6.7, 3.94], "La14": [8.57, 5.83, 10.31], "La17": [9.45, 6.33, 3.09], "O23": [4.91, 6.19, 0.5], "O28": [6.05, 5.91, 8.21], "O32": [5.49, 1.56, 0.44], "O33": [8.14, 8.55, 3.14], "O35": [9.4, 2.08, 4.93], "O36": [0.83, 3.51, 10.94], "O41": [8.86, 7.14, 8.4], "O48": [3.23, 2.12, 1.71], "O49": [8.65, 2.96, 2.5], "O50": [0.72, 2.33, 1.89], "O52": [4.35, 7.58, 6.88], "O53": [1.68, 4.76, 1.3], "O55": [9.77, 2.01, 8.13], "O65": [8.06, 10.15, 5.35], "O67": [2.54, 0.4, 8.96], "O68": [9.51, 3.32, 10.43], "O69": [7.0, 7.56, 10.85], "O73": [5.13, 8.94, 0.04], "O75": [1.72, 0.15, 2.7], "O79": [3.16, 10.31, 7.39], "O86": [6.8, 5.85, 2.27], "O87": [4.51, 7.32, 9.68], "O88": [9.6, 5.22, 0.86], "O89": [0.94, 2.37, 8.0], "O90": [9.53, 7.89, 5.15], "Si91": [0.56, 3.66, 0.92], "Si104": [5.99, 5.09, 1.12], "Si105": [5.39, 7.71, 11.05], "Si109": [1.86, 1.21, 1.53], "C111": [10.59, 4.87, 1.53]}}, {"charge": "−1", "unpaired_electrons": 1, "carriers": "on or beside the defect", "lowest_of_the_charges_tried_at_fermi_levels": "above 3.94 eV and below 4.28 eV", "formation_energy_in_r2scan_ev": 7.57, "correction_included_in_hse06_ev": 0.06, "bonds_of_the_added_C": "O at 1.38, Si at 1.85, La at 2.58, La at 2.71 Å", "atoms_with_most_spin": [{"atom": "C111", "spin": 0.64}, {"atom": "O88", "spin": 0.15, "from_the_added_atom_angstrom": 1.4, "bonds": "C at 1.38, La at 2.44, La at 2.46, La at 3.18 Å"}], "other_minima": [{"uncorrected_energy_over_this_in_hse06_ev": 0.1, "unpaired_electrons": 1}], "unpaired_electrons_tried_in_either_method": [1, 3], "starts": {"HSE06": 2, "r²SCAN": 43}, "largest_force_ev_per_angstrom": 0.024, "relaxed_positions_of_atoms_that_moved_over_0.15_angstrom": {"La1": [11.9, 1.89, 10.13], "La8": [7.96, 2.0, 0.49], "La14": [8.71, 5.81, 10.48], "La16": [11.0, 1.98, 6.28], "La18": [7.61, 0.59, 5.81], "O24": [7.57, 1.79, 9.35], "O27": [5.87, 2.89, 6.93], "O34": [1.99, 0.81, 11.71], "O35": [9.4, 1.79, 4.45], "O36": [1.0, 3.53, 10.95], "O46": [10.31, 11.67, 6.88], "O48": [3.23, 2.19, 1.77], "O49": [8.35, 3.08, 2.36], "O50": [0.69, 2.38, 1.84], "O55": [8.61, 2.46, 6.84], "O59": [3.31, 3.74, 8.08], "O63": [8.17, 4.17, 8.76], "O64": [0.9, 11.29, 5.27], "O66": [7.01, 11.27, 10.78], "O68": [10.16, 2.26, 8.75], "O69": [7.07, 7.54, 10.93], "O74": [7.57, 11.3, 8.24], "O79": [3.19, 10.33, 7.45], "O88": [9.75, 3.59, -0.09], "O89": [1.06, 2.37, 7.86], "Si91": [0.44, 3.72, 0.87], "Si107": [8.66, 2.68, 8.42], "Si109": [1.87, 1.28, 1.57], "C111": [10.24, 4.59, 0.73]}}, {"charge": "−2", "unpaired_electrons": 0, "carriers": "on or beside the defect", "formation_energy_in_r2scan_ev": 11.19, "correction_included_in_hse06_ev": 0.35, "bonds_of_the_added_C": "O at 1.50, Si at 1.78, La at 2.46, La at 2.52 Å", "unpaired_electrons_tried_in_either_method": [0, 2], "starts": {"HSE06": 1, "r²SCAN": 33}, "largest_force_ev_per_angstrom": 0.038, "relaxed_positions_of_atoms_that_moved_over_0.15_angstrom": {"La1": [11.86, 1.93, 10.18], "La8": [8.02, 2.03, 0.5], "La16": [11.0, 1.96, 6.28], "La17": [9.49, 5.91, 2.8], "La18": [7.59, 0.57, 5.81], "O24": [7.58, 1.78, 9.36], "O27": [5.85, 2.9, 6.93], "O30": [3.56, 8.46, 3.12], "O34": [1.98, 0.81, 11.72], "O35": [9.38, 1.76, 4.46], "O36": [1.04, 3.51, 10.95], "O46": [10.31, 11.65, 6.87], "O49": [8.32, 3.12, 2.39], "O50": [0.68, 2.41, 1.81], "O55": [8.6, 2.43, 6.84], "O56": [4.61, 10.79, 2.02], "O59": [3.3, 3.73, 8.09], "O63": [8.17, 4.17, 8.73], "O66": [7.02, 11.27, 10.79], "O68": [10.15, 2.24, 8.73], "O72": [5.73, 11.95, 6.2], "O74": [7.58, 11.3, 8.25], "O88": [9.73, 3.51, -0.06], "O89": [1.05, 2.37, 7.86], "Si91": [0.39, 3.78, 0.83], "Si107": [8.66, 2.66, 8.41], "Si109": [1.85, 1.31, 1.55], "C111": [10.26, 4.67, 0.73]}}, {"charge": "−3", "unpaired_electrons": 1, "carriers": "on or beside the defect", "formation_energy_in_r2scan_ev": 14.47, "correction_included_in_hse06_ev": 0.79, "bonds_of_the_added_C": "Si at 1.77, La at 2.41, La at 2.55 Å", "atoms_with_most_spin": [{"atom": "C111", "spin": 0.77}], "other_minima": [{"uncorrected_energy_over_this_in_hse06_ev": 0.1, "unpaired_electrons": 1}], "unpaired_electrons_tried_in_either_method": [1], "starts": {"HSE06": 2, "r²SCAN": 36}, "largest_force_ev_per_angstrom": 0.028, "relaxed_positions_of_atoms_that_moved_over_0.15_angstrom": {"La2": [5.4, 6.75, 3.98], "La7": [8.19, 5.45, 6.74], "La8": [7.92, 1.94, 0.42], "La15": [5.88, 9.79, 6.39], "La16": [10.99, 1.96, 6.36], "O24": [7.52, 1.73, 9.3], "O31": [7.13, 7.6, 5.54], "O35": [9.35, 1.73, 4.56], "O36": [0.85, 3.66, 10.94], "O47": [8.92, 4.4, 4.48], "O49": [8.4, 2.9, 2.33], "O55": [8.82, 2.86, 7.03], "O63": [7.9, 4.2, 8.77], "O68": [10.09, 1.62, 8.54], "O74": [7.52, 11.18, 8.31], "O86": [6.83, 5.76, 2.3], "O88": [9.46, 2.97, -1.3], "O90": [9.72, 7.96, 4.94], "Si107": [8.84, 2.74, 8.74], "C111": [10.26, 4.96, 1.04]}}, {"charge": "−4", "unpaired_electrons": 0, "carriers": "on or beside the defect", "lowest_of_the_charges_tried_at_fermi_levels": "above 4.28 eV", "formation_energy_in_r2scan_ev": 17.96, "correction_included_in_hse06_ev": 1.47, "bonds_of_the_added_C": "Si at 1.74, La at 2.38, La at 2.50, La at 2.55 Å", "other_minima": [{"uncorrected_energy_over_this_in_hse06_ev": 0.24, "unpaired_electrons": 0}], "unpaired_electrons_tried_in_either_method": [0], "starts": {"HSE06": 2, "r²SCAN": 27}, "largest_force_ev_per_angstrom": 0.037, "relaxed_positions_of_atoms_that_moved_over_0.15_angstrom": {"La2": [5.3, 6.29, 3.84], "La5": [2.38, 5.44, 10.67], "La7": [8.23, 5.7, 6.55], "La8": [8.6, 2.53, 1.1], "La9": [6.88, 10.16, 1.67], "La16": [11.31, 1.8, 6.38], "La17": [9.42, 6.29, 2.76], "La18": [7.53, 0.77, 5.84], "La19": [2.11, 3.55, 3.87], "O21": [11.98, 5.85, 4.14], "O23": [5.02, 6.07, 0.51], "O26": [6.52, 2.23, 4.44], "O30": [3.78, 8.28, 3.59], "O31": [6.88, 7.63, 5.25], "O32": [5.02, 1.2, 0.54], "O33": [7.97, 8.52, 2.95], "O35": [9.15, 2.54, 5.8], "O37": [2.13, 1.25, 5.24], "O38": [5.29, 3.69, 1.7], "O40": [6.18, 4.79, 5.28], "O42": [1.48, 4.19, 6.18], "O43": [10.93, 7.92, 1.76], "O44": [10.64, 5.63, 6.61], "O47": [9.04, 4.74, 4.41], "O48": [3.04, 2.44, 1.74], "O49": [9.17, 2.28, 3.19], "O53": [1.26, 4.94, 1.27], "O54": [5.74, 9.97, 3.74], "O55": [9.92, 1.83, 8.38], "O56": [4.1, 10.44, 1.84], "O58": [3.24, 5.52, 3.52], "O59": [3.35, 3.74, 8.14], "O60": [9.5, 9.86, 0.46], "O62": [10.85, 10.89, 2.49], "O63": [8.15, 4.04, 8.41], "O66": [6.93, 11.2, 10.81], "O70": [3.38, 10.62, 4.53], "O71": [10.04, 7.89, 10.81], "O72": [5.69, 11.85, 6.39], "O75": [1.7, 0.48, 2.77], "O76": [1.44, 7.51, 9.59], "O77": [4.08, 3.11, 5.13], "O79": [3.11, 10.32, 7.43], "O81": [10.11, 0.95, 11.63], "O82": [1.13, 6.68, 6.33], "O85": [8.44, 11.8, 1.8], "O88": [11.27, 3.18, 4.55], "O89": [1.05, 2.48, 8.01], "O90": [9.47, 7.87, 4.96], "Si91": [0.03, 3.87, 0.86], "Si94": [9.9, 11.29, 1.29], "Si95": [1.77, 3.91, 7.8], "Si96": [8.05, 8.56, 4.59], "Si101": [9.64, 3.24, 4.39], "Si102": [5.68, 3.24, 5.35], "Si107": [8.82, 2.72, 9.09], "Si108": [11.98, 5.83, 5.75], "C111": [9.94, 4.7, 1.07]}}]}